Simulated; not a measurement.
{"formula": "YHf2Pd9", "space_group": "P4/mmm", "property": "Bader charges", "method": {"name": "r²SCAN, with Bader's analysis of the density", "program": "our DFT code", "known_error": "In our tests on over 100 crystals, our DFT code's and VASP's mean charges of an element differed by 0.01 e in the median, and by about 0.3 e at most, in perchlorates, where our DFT code's match a calculation with all the electrons."}, "notes": ["Sites are numbered by element in the order of the structure's list, and are given only where an element's atoms differ by 0.05 e or more.", "A Bader charge is not an oxidation state: in a salt it's usually smaller, and in an alloy it also counts how the atoms share the space.", "Our own script averages the atoms' charges, and gives any maximum of the density on a bond between two like atoms of a non-metal or metalloid to those atoms.", "Electrons between the atoms, as in an electride, count as an atom's unless the density has a maximum there.", "The values leave out spin–orbit coupling."], "values": {"mean_charges_e": {"Y": 1.72, "Hf": 1.84, "Pd": -0.6}, "charges_of_unlike_sites_e": {"Pd1": -0.65, "Pd2": -0.6, "Pd3": -0.57, "Pd4": -0.6}, "mean_basin_volumes_Å3": {"Y": 13.1, "Hf": 12.5, "Pd": 17.4}}, "structure": {"cell": {"a": 4.012, "c": 12.077}, "sites": [["Y", "1a", 0, 0, 0], ["Hf", "2g", 0, 0, 0.3344], ["Pd", "1c", 0.5, 0.5, 0], ["Pd", "2e", 0, 0.5, 0.5], ["Pd", "2h", 0.5, 0.5, 0.338], ["Pd", "4i", 0, 0.5, 0.1761]], "relaxed_in": "r²SCAN", "starting_structure": "a calculated one from the Alexandria database"}, "ground_state": {"method": "r²SCAN", "program": "our DFT code", "energy_above_hull_meV_per_atom": 0, "magnetic_order": "none"}, "run_times": {"this_property": ["Our DFT code, r²SCAN single point with Bader charges (12 atoms, 432 k-points): 31 s on 4 vCPUs (AMD EPYC)."]}}